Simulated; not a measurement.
{"formula": "Ru2O3F3", "space_group": "R-3", "property": "orbital make-up of the electronic states", "method": {"name": "r²SCAN, with Löwdin's projections of the states", "program": "our DFT code", "known_error": "In our tests on 61 crystals, our DFT code and VASP agreed within 0.05 eV on a centre and 1 point on a share nine times in ten, but another choice of orbitals often changes a share by 10 to 60% of itself, and typically moves a centre by 0.1 eV, or by 0.3 for an early metal's d and 0.7 for a metal's p."}, "notes": ["Our DFT code projects the states on free atoms' orbitals, made orthogonal by Löwdin's method, and our own script averages over energy, so counts and shares are approximate.", "A shell's centre is the mean energy of the middle 80% of its filled states, over all its element's atoms, and its marks are the means around their 10% and 90% points. Its count includes its share of the bonds, so a formally empty shell has one too.", "What a shell has below the lowest energy that is counted, as in the 2s bands of N, O and F, is left out, so its count can be short.", "Energies are from the valence-band top, and states are counted down to −12 eV. A shell may have gaps between its marks, so its centre is a mean and needn't be a level. Weight in a distant band can pull a mark far out, and the centre too.", "The shares of the highest filled and the lowest empty state are means over any states that are degenerate with them. Those within 0.3 eV can differ, since a flatter band nearby can outweigh that state.", "The rest of the states lies in shells that aren't named, such as most elements' outer s, or in no orbital, as between the atoms. Most metals' empty p shells aren't projected on, so their neighbours' counts and shares take in part of that weight.", "The remaining notes are on the crystal's structure and ground state.", "r²SCAN can choose the wrong magnetic order, or give one to a crystal that really has none."], "caution": "The crystal's structure or ground state is in some doubt; see the notes after the results.", "structure": {"cell": {"a": 10.445, "c": 12.703}, "sites": [["Ru", "6c", 0, 0, 0.2338], ["Ru", "18f", 0.0004, 0.4964, 0.2371], ["O", "18f", 0.025, 0.8609, 0.165], ["O", "18f", 0.0351, 0.7717, 0.4637], ["F", "18f", 0.0257, 0.8622, 0.6632], ["F", "18f", 0.0387, 0.7765, 0.9627]], "relaxed_in": "r²SCAN", "starting_structure": "a calculated one from the Alexandria database"}, "values": {"filled_shells": {"Ru 4d": {"electrons_per_atom": 5.7, "centre_eV": -4.29, "lower_mark_eV": -7.9, "upper_mark_eV": -0.6}, "O 2p": {"electrons_per_atom": 4.6, "centre_eV": -4.75, "lower_mark_eV": -7.6, "upper_mark_eV": -1.5}, "F 2p": {"electrons_per_atom": 5.6, "centre_eV": -5.17, "lower_mark_eV": -7.5, "upper_mark_eV": -3.4}}, "shares_within_0.3_eV_of_the_valence_band_top_percent": {"Ru 4d": 61, "O 2p": 28, "F 2p": 8, "the rest": 3}, "shares_within_0.3_eV_of_the_conduction_band_bottom_percent": {"Ru 4d": 64, "O 2p": 25, "F 2p": 5, "the rest": 6}, "shares_of_the_highest_filled_state_percent": {"Ru 4d": 60, "O 2p": 27, "F 2p": 9, "the rest": 4}, "shares_of_the_lowest_empty_state_percent": {"Ru 4d": 69, "O 2p": 21, "F 2p": 4, "the rest": 7}}, "ground_state": {"method": "r²SCAN", "program": "our DFT code", "energy_above_hull_meV_per_atom": 23, "magnetic_order": "antiferromagnetic"}, "notes_on_the_results": {"notes": ["The remaining notes are on the crystal's structure and ground state.", "In its magnetic order, a distortion strains the crystal by up to 0.4% and shifts atoms by up to 0.09 Å, which is averaged out in the structure that is given.", "Without a U, the gap in r²SCAN of a compound with moments on an open d shell can be several times too narrow.", "The ground state leaves out spin–orbit coupling, which is strong on Ru, and can change or remove the moments, and with them the order and any gap."]}, "run_times": {"this_property": ["Our DFT code, r²SCAN single point with density of states (32 atoms, 4×4×4 k-mesh, 8×8×8 k-mesh for the density of states, spin-polarised): 12 min on 16 vCPUs (AMD EPYC)."]}}